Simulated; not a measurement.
{"formula": "LiCdPS4", "space_group": "I-4", "property": "spin–orbit splittings at the band edges", "method": {"name": "r²SCAN with spin–orbit coupling", "program": "dft", "known_error": "In our tests on 11 semiconductors with no atom heavier than tellurium, r²SCAN's split-off energies were typically 5% under the measured ones (in Carrier and Wei, arXiv:cond-mat/0403409), while its gaps are usually too narrow, and its spin splittings have had only one test against measurement (Sakano et al., arXiv:1205.3005)."}, "notes": ["The bands, and so the gap, were made self-consistent with spin–orbit coupling, with no atom moved.", "Coordinates of k are in the reciprocal axes of the conventional cell.", "The remaining notes are on the crystal's structure and ground state.", "The gap in r²SCAN is typically 20 to 30% too narrow, by our tests."], "structure": {"cell": {"a": 6.003, "c": 9.154}, "sites": [["Li", "2a", 0, 0, 0], ["Cd", "2b", 0, 0, 0.5], ["P", "2c", 0, 0.5, 0.25], ["S", "8g", 0.2, 0.2839, 0.1367]], "relaxed_in": "r²SCAN", "starting_structure": "a calculated one, made by putting other elements into a structure from the Materials Project or the Crystallography Open Database and relaxing it with the learned potential PET-OMat"}, "values": {"r²SCAN_gap_without_the_coupling_eV": 3.21, "r²SCAN_gap_with_the_coupling_eV": 3.21, "valence_top_at": "zone-boundary point k = (0.5, 0.5, 0)", "conduction_bottom_at": "zone-boundary point k = (0, 0, 1)", "valence_spin_splitting_meV": 0, "valence_spin_splitting_coefficient_α_eV_Å": "under 0.05", "conduction_spin_splitting_meV": 0, "conduction_spin_splitting_coefficient_α_eV_Å": "under 0.05"}, "ground_state": {"method": "r²SCAN", "program": "dft", "energy_above_hull_meV_per_atom": 0, "magnetic_order": "none"}, "notes_on_the_results": {"notes": ["Without the coupling, neither edge is a threefold level that lies clear of the other bands, so no split-off energy is given.", "Spins at the valence edge: the band's two branches lie within 1 meV of each other. Near the zone-boundary point k = (0.5, 0.5, 0) they have no splitting that is linear in k, or one with a coefficient under 0.05 eV Å. The fit gives about 0.023, which is too small to be resolved here.", "Spins at the conduction edge: the band's two branches lie within 1 meV of each other. Near the zone-boundary point k = (0, 0, 1) they have no splitting that is linear in k, or one with a coefficient under 0.05 eV Å. The fit gives about 0.035, which is too small to be resolved here."]}, "run_times": {"this_property": ["r²SCAN+SOC single point with band energies (7 atoms, 4×4×4 k-mesh, with a search for the band edges over many further k-points): 18 s on 16 vCPUs (Intel Xeon)."]}}